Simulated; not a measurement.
{"material": "amorphous Y₃₉Si₃₃Al₂₈ oxide", "family": "silicate glasses and oxynitrides", "design": {"base": "Al", "second": "Y", "second_percent": 39, "third": "Si", "third_percent": 33, "fourth": null, "fourth_percent": 0, "nitrogen": 0}, "nominal_atomic_percent": {"Al": 10.51, "O": 62.48, "Si": 12.38, "Y": 14.63}, "method": "One cell of this glass, which learned potentials quenched from the melt and DFT then relaxed. One cell's values scatter about the glass's. Springs kept the hot anions from pairing. So fast a quench leaves more disorder than a real glass has, and the composition may really crystallise or unmix. VASP then calculated the cells in r²SCAN+rVV10 at one k-point, without spin. A cell counts as relaxed if no force is over 0.15 eV/Å. A learned potential proposes how the ions follow a strain or a field, and directions in which it slides are pinned. That can leave one cell's modulus a fifth too high. The moduli are Voigt's averages, an upper bound. Neighbours are counted within 1.32 times the cation's usual distance to its three nearest anions, and their means are over the cations. The mean bond length averages each kind of bond's median. The formation energy is from the elements' crystals and molecules, whose runs had their own cutoff and k-meshes, with no correction. The electrons' responses are plain r²SCAN's. The spectrum is of independent electrons on a finer mesh, with the empty bands raised by HSE06's shift. Tauc's line is fitted where α is 30,000 to 200,000 per cm, and no gap is given where it ends well below the cells' lowest transitions. The index is at 633 nm, from ε∞ in a finite field, with that spectrum's dispersion.", "check_against_measurements": {"summary": "Against measurements on dense films and bulk glasses of oxides and oxynitrides, this method's mean error, and its root-mean-square error in a change, were: density 1% low and 5% (45 cases); Young's modulus 18% low and 21% (29 cases); index 1% high and 3% (34 cases); dielectric constant κ 3% low and 37% (76 cases); Tauc gap 13% low and 23% (31 cases, and 1 with no value). Over amorphous materials of all sorts, they were 1% high and 2% for 50 bond lengths, and 1% high and 13% for 53 coordination numbers. No formation energy or thermal conductivity was compared.", "properties": {"density": {"bar": "met", "least_change_taken_as_resolved": "12%"}, "Young's modulus": {"bar": "missed, with an error in a change of 21% (23% among films), against a bar of 11% and 64% for predicting no change", "least_change_taken_as_resolved": "26%"}, "refractive index": {"bar": "missed, with an error in a change of 4.1% among films, against a bar of 3.5% and 19% for predicting no change", "least_change_taken_as_resolved": "7%"}, "dielectric constant κ": {"bar": "missed, with an error in a change of 37% (45% among films), against a bar of 15% and 90% for predicting no change", "least_change_taken_as_resolved": "45%"}, "Tauc gap": {"bar": "missed, with an error in a change of 23%, against a bar of 9% and 39% for predicting no change", "least_change_taken_as_resolved": "26%"}, "mean bond length": {"bar": "missed, with an error in a change of 2.7% among films, against a bar of 2% and 22% for predicting no change", "least_change_taken_as_resolved": "4%"}, "mean coordination number": {"bar": "missed, with an error in a change of 13% (15% among films), against a bar of 10% and 69% for predicting no change", "least_change_taken_as_resolved": "17%"}}}, "atoms_in_the_cell": {"Al": 11, "O": 63, "Si": 12, "Y": 15}, "density_g_per_cm3": 3.795, "youngs_modulus_gpa": 112.254, "mean_coordination": 5.158, "mean_bond_length_angstrom": 2.013, "formation_energy_ev_per_atom": -3.418, "static_dielectric_constant": 10.259, "refractive_index": 1.743, "tauc_gap_ev": 6.01, "bulk_modulus_gpa": 91.535, "shear_modulus_gpa": 43.321, "electronic_dielectric_constant": 2.982, "hse06_gap_between_levels_at_gamma_ev": 5.749, "failures": [], "structure_from_the_learned_potential": {"cubic_cell_side_angstrom": 10.929, "positions_angstrom": {"Al": [[7.946, 0.356, 3.067], [6.665, 0.014, 6.18], [3.308, 5.185, 1.238], [7.156, 5.298, 8.228], [9.712, 1.534, 5.197], [0.619, 8.419, 9.304], [3.864, 1.597, 6.909], [6.674, 3.483, 10.661], [0.776, 5.891, 3.111], [9.929, 6.754, 1.029], [7.563, 8.956, 0.903]], "O": [[1.966, 3.149, 8.401], [8.331, 7.355, 0.88], [7.605, 3.866, 7.324], [9.676, 5.886, 6.029], [1.224, 10.156, 4.133], [1.15, 4.609, 4.193], [8.543, 6.201, 8.848], [6.04, 4.844, 9.614], [9.501, 0.402, 3.83], [10.101, 5.635, 2.397], [2.63, 8.593, 6.295], [4.512, 1.692, 8.494], [4.699, 6.04, 0.469], [10.34, 8.828, 6.023], [7.95, 10.148, 10.654], [4.47, 10.058, 3.689], [4.739, 7.147, 9.195], [8.0, 4.296, 0.545], [1.791, 5.25, 6.776], [0.629, 1.841, 4.615], [5.187, 10.775, 10.34], [6.711, 6.411, 6.928], [6.375, 6.473, 3.472], [4.424, 7.313, 4.779], [3.088, 1.174, 4.136], [9.211, 3.237, 4.678], [10.672, 2.711, 1.071], [7.54, 1.778, 2.132], [6.574, 0.148, 4.172], [2.841, 8.726, 1.698], [1.274, 1.474, 10.46], [5.263, 4.73, 5.127], [1.379, 0.929, 2.184], [6.801, 2.014, 9.771], [3.988, 9.422, 8.273], [0.071, 7.024, 8.377], [4.056, 5.022, 8.075], [1.909, 8.023, 10.424], [3.272, 3.123, 6.245], [2.551, 0.391, 6.956], [0.086, 8.104, 1.525], [5.95, 8.379, 1.23], [2.979, 5.015, 10.302], [7.056, 4.047, 3.116], [1.85, 6.295, 1.636], [3.976, 5.367, 2.966], [10.258, 0.079, 0.779], [5.563, 3.353, 1.089], [10.508, 4.311, 8.586], [9.749, 0.625, 9.196], [5.132, 2.094, 3.337], [10.113, 9.029, 9.953], [2.436, 3.715, 1.629], [8.042, 9.666, 2.436], [1.297, 9.708, 8.331], [5.033, 0.858, 5.804], [8.202, 0.898, 6.07], [10.606, 5.843, 10.623], [6.642, 0.285, 7.984], [10.355, 1.995, 6.878], [8.342, 8.007, 4.494], [0.953, 7.396, 4.017], [6.455, 9.145, 6.157]], "Si": [[2.669, 9.763, 7.444], [0.447, 1.255, 0.913], [10.094, 5.787, 9.058], [2.814, 4.181, 7.44], [4.426, 5.6, 9.671], [4.811, 0.65, 4.148], [9.489, 10.453, 10.357], [4.98, 5.915, 4.119], [6.281, 2.797, 2.425], [1.64, 7.853, 1.089], [1.509, 0.766, 3.802], [5.697, 0.858, 9.216]], "Y": [[6.418, 8.706, 3.799], [4.883, 7.716, 7.038], [10.882, 4.035, 6.118], [4.339, 8.846, 10.666], [1.194, 3.792, 10.488], [2.821, 8.702, 3.928], [0.755, 7.173, 6.215], [8.501, 7.865, 6.588], [8.335, 1.873, 8.003], [2.953, 3.457, 3.789], [10.109, 9.099, 3.817], [6.663, 5.973, 1.358], [0.847, 1.135, 8.316], [9.204, 3.573, 2.35], [7.543, 4.762, 5.285]]}}, "structure_relaxed_by_dft": {"cubic_cell_side_angstrom": 10.919, "positions_angstrom": {"Al": [[7.942, 0.355, 3.056], [6.658, 0.017, 6.177], [3.298, 5.181, 1.241], [7.147, 5.298, 8.224], [9.703, 1.534, 5.19], [0.616, 8.402, 9.286], [3.865, 1.608, 6.901], [6.675, 3.483, 10.653], [0.767, 5.888, 3.108], [9.907, 6.748, 1.021], [7.544, 8.951, 0.899]], "O": [[1.97, 3.15, 8.392], [8.309, 7.35, 0.872], [7.608, 3.866, 7.327], [9.672, 5.884, 6.023], [1.224, 10.135, 4.137], [1.144, 4.612, 4.196], [8.535, 6.202, 8.836], [6.036, 4.845, 9.615], [9.495, 0.401, 3.827], [10.083, 5.638, 2.397], [2.631, 8.582, 6.286], [4.52, 1.713, 8.485], [4.679, 6.049, 0.478], [10.324, 8.826, 6.025], [7.935, 10.135, 10.634], [4.462, 10.042, 3.687], [4.765, 7.154, 9.196], [8.005, 4.288, 0.546], [1.791, 5.26, 6.774], [0.637, 1.846, 4.607], [5.183, 10.784, 10.347], [6.708, 6.408, 6.922], [6.369, 6.463, 3.461], [4.42, 7.298, 4.775], [3.09, 1.168, 4.142], [9.203, 3.235, 4.672], [10.663, 2.704, 1.07], [7.531, 1.772, 2.12], [6.569, 0.152, 4.163], [2.827, 8.725, 1.694], [1.283, 1.461, 10.451], [5.271, 4.718, 5.135], [1.386, 0.92, 2.185], [6.812, 2.015, 9.768], [3.996, 9.423, 8.258], [0.076, 7.002, 8.365], [4.058, 5.039, 8.067], [1.902, 7.996, 10.405], [3.274, 3.133, 6.234], [2.559, 0.397, 6.944], [0.076, 8.096, 1.519], [5.933, 8.375, 1.238], [2.98, 5.008, 10.291], [7.053, 4.043, 3.116], [1.849, 6.29, 1.646], [3.971, 5.343, 2.967], [10.248, 0.07, 0.783], [5.557, 3.363, 1.085], [10.481, 4.291, 8.578], [9.747, 0.626, 9.186], [5.118, 2.092, 3.326], [10.106, 9.015, 9.942], [2.417, 3.709, 1.628], [8.035, 9.654, 2.43], [1.299, 9.692, 8.319], [5.036, 0.864, 5.802], [8.195, 0.899, 6.063], [10.596, 5.832, 10.616], [6.641, 0.294, 7.979], [10.351, 1.984, 6.866], [8.328, 7.987, 4.486], [0.937, 7.393, 4.01], [6.447, 9.14, 6.154]], "Si": [[2.671, 9.756, 7.432], [0.45, 1.246, 0.914], [10.083, 5.775, 9.049], [2.818, 4.19, 7.432], [4.428, 5.608, 9.671], [4.811, 0.649, 4.143], [9.479, 10.439, 10.345], [4.978, 5.897, 4.118], [6.275, 2.797, 2.422], [1.631, 7.843, 1.082], [1.511, 0.755, 3.805], [5.698, 0.868, 9.214]], "Y": [[6.405, 8.691, 3.793], [4.878, 7.705, 7.035], [10.878, 4.028, 6.118], [4.325, 8.859, 10.668], [1.192, 3.785, 10.477], [2.82, 8.676, 3.92], [0.744, 7.164, 6.203], [8.483, 7.863, 6.584], [8.337, 1.88, 7.997], [2.929, 3.442, 3.777], [10.096, 9.079, 3.81], [6.651, 5.967, 1.352], [0.847, 1.129, 8.305], [9.203, 3.575, 2.353], [7.545, 4.759, 5.286]]}}, "run_times": ["melt and quench on the learned potential PET-MAD-S 1.6 (with VASP's single points, to correct its pressure), 6 runs (96 to 101 atoms): 2,852 to 7,484 s each on 4 vCPUs (AMD EPYC, Intel Xeon).", "r²SCAN+rVV10 relaxation in VASP, 6 runs (96 to 101 atoms): 209 to 759 s each on 16 vCPUs (AMD EPYC, Intel Xeon).", "r²SCAN response to a field in VASP, 4 runs (96 to 101 atoms): 828 to 1,601 s each on 16 vCPUs (AMD EPYC, Intel Xeon).", "r²SCAN+rVV10 force constants in VASP, 4 runs (96 to 101 atoms): 436 to 620 s each on 16 vCPUs (AMD EPYC, Intel Xeon).", "r²SCAN+rVV10 elastic constants in VASP, 6 runs (96 to 101 atoms): 664 to 1,549 s each on 16 vCPUs (AMD EPYC, Intel Xeon).", "HSE06 levels in VASP, 4 runs (96 to 101 atoms): 127 to 545 s each on 16 vCPUs (AMD EPYC, Intel Xeon).", "r²SCAN optical spectrum in VASP, 4 runs (96 to 101 atoms): 595 to 770 s each on 16 vCPUs (AMD EPYC, Intel Xeon)."]}